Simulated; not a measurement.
{"formula": "CrIr3", "space_group": "P6_3/mmc", "property": "orbital make-up of the electronic states", "method": {"name": "r²SCAN, with Löwdin's projections of the states", "program": "our DFT code", "known_error": "In our tests on 61 crystals, our DFT code and VASP agreed within 0.05 eV on a centre and 1 point on a share nine times in ten, but another choice of orbitals often changes a share by 10 to 60% of itself, and typically moves a centre by 0.1 eV, or by 0.3 for an early metal's d and 0.7 for a metal's p."}, "notes": ["Our DFT code projects the states on free atoms' orbitals, made orthogonal by Löwdin's method, and our own script averages over energy, so counts and shares are approximate.", "A shell's centre is the mean energy of the middle 80% of its filled states, over all its element's atoms, and its marks are the means around their 10% and 90% points. Its count includes its share of the bonds, so a formally empty shell has one too.", "Energies are from the Fermi level, and states are counted down to −12 eV, or −17 for Cr 3d. A shell may have gaps between its marks, so its centre is a mean and needn't be a level. Weight in a distant band can pull a mark far out, and the centre too.", "Densities of states are of both spins, and are converged to about 5%, except beside narrow peaks and in dips. Those at the Fermi level are averaged over about 0.1 eV, so beside a steep edge they take in its tail.", "The rest of the states lies in shells that aren't named, such as most elements' outer s, or in no orbital, as between the atoms. Most metals' empty p shells aren't projected on, so their neighbours' counts and shares take in part of that weight.", "These states are calculated without spin–orbit coupling, which would split Ir 5d.", "The remaining notes are on the crystal's structure and ground state.", "r²SCAN puts the magnetic metals Cr, Fe and Co too low in energy beside many of their compounds, so one that has been made can seem unstable, most of all where that element is among its competing phases.", "r²SCAN can give a metal moments that are too large, or that the real one lacks, and can choose the wrong order."], "structure": {"cell": {"a": 5.412, "c": 4.315}, "sites": [["Cr", "2c", "1/3", "2/3", 0.25], ["Ir", "6h", 0.8321, 0.6642, 0.25]], "relaxed_in": "r²SCAN", "starting_structure": "a calculated one from the Open Quantum Materials Database"}, "values": {"filled_shells": {"Cr 3d": {"electrons_per_atom": 5.1, "centre_eV": -2.52, "lower_mark_eV": -5.9, "upper_mark_eV": -0.5}, "Ir 5d": {"electrons_per_atom": 7.8, "centre_eV": -3.99, "lower_mark_eV": -6.7, "upper_mark_eV": -1.2}}, "states_at_the_fermi_level_per_eV_per_atom": 0.66, "mean_states_per_eV_per_atom_in_ranges_from_the_fermi_level": {"−1.5 to 0 eV": 0.86, "−0.3 to 0 eV": 0.73, "0 to 0.3 eV": 0.72, "0 to 1.5 eV": 1.03}, "shares_at_the_fermi_level_percent": {"Ir 5d": 63, "Cr 3d": 30, "the rest": 7}, "states_at_the_fermi_level_per_eV_per_atom_of_its_element": {"Cr 3d": 0.78, "Ir 5d": 0.55}}, "ground_state": {"method": "r²SCAN", "program": "our DFT code", "energy_above_hull_meV_per_atom": 41, "magnetic_order": "ferromagnetic"}, "notes_on_the_results": {"notes": ["Within 1.5 eV of the Fermi level the density of states, per eV and atom and averaged over about 0.1 eV, is highest (1.33) at +0.90 eV. Within 1.5 eV of the Fermi level it is lowest (0.64) at −0.05 eV.", "The remaining notes are on the crystal's structure and ground state.", "The crystal lies 41 meV per atom above another structure of this formula, one from the Materials Project in space group Pm-3m."]}, "run_times": {"this_property": ["Our DFT code, r²SCAN single point with density of states (8 atoms, 8×8×8 k-mesh, 2,940-point k-mesh for the density of states, spin-polarised): 37 s on 16 vCPUs (Intel Xeon)."]}}